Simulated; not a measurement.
{"formula": "Ga2O3", "space_group": "Pbcn", "property": "lattice thermal conductivity", "of": {"temperature_K": 300}, "method": {"name": "the phonons' Boltzmann equation with three-phonon, four-phonon and isotope scattering, and wave-like tunnelling between branches, on forces from r²SCAN", "program": "The DFT code, phono3py 4.13 and FourPhonon 1.3, with our own scripts for the force constants", "known_error": "In our test of r²SCAN near 300 K on 44 crystals that are bonded in three dimensions, it lay typically 13% above single crystals' measured values and 50% above polycrystals', and one in ten was off by a factor of 2."}, "notes": ["The conductivity is a mean over directions, for the perfect lattice as it is at 0 K, whether or not that survives to this temperature.", "The force constants were fitted to the forces in 70 randomly displaced supercells, with Born charges found by perturbation theory with r²SCAN.", "The strongest bonds set the cubic forces' share, which says little of a loosely held atom.", "The carriers' medians are weighted by the heat that each mode carries, and that of the free path needn't be the product of the other two. These medians follow whichever modes still carry the heat, so more scattering can raise them.", "Branches are counted from the lowest at each wavevector.", "The phonons' mesh has 315 wavevectors, and a listed mode's share of the heat is that of all its equivalent wavevectors together. The modes nearest Γ also stand for the longer waves that the mesh misses, so their shares, and those of the lowest frequencies, depend on the mesh.", "Tunnelling between branches is in the conductivity, and is left out of the shares of the heat and of the medians.", "The grains' walls are taken to scatter every phonon. The values by axis within one grain have the bulk crystal's tunnelling.", "An element's sites are numbered in the order in which the structure lists them.", "Wavevectors q are in the reciprocal axes of the conventional cell.", "The remaining notes are on the crystal's structure and ground state.", "The gap in r²SCAN is typically 20 to 30% too narrow, by our tests."], "caution": "The crystal's structure or ground state is in some doubt; see the notes after the results.", "values": {"conductivity_W_per_m_K": 9.5, "conductivity_by_axis_W_per_m_K": {"a": 9.4, "b": 10, "c": 8.9}, "isotopically_pure_conductivity_W_per_m_K": 9.6, "conductivity_in_100_nm_grains_W_per_m_K": 6.6, "conductivity_by_axis_within_one_100_nm_grain_W_per_m_K": {"a": 6.5, "b": 6.8, "c": 6.5}, "frequency_below_which_heat_is_carried_in_100_nm_grains_cm-1": {"50%": 111, "90%": 278}, "percent_of_heat_by_the_lowest_three_branches_in_100_nm_grains": 55, "lattice_thermal_diffusivity_mm2_per_s": 2.9, "isochoric_heat_capacity_MJ_per_m3_K": 3.28, "heat_carriers": {"median_free_path_nm": 37, "median_speed_km_per_s": 3.9, "median_lifetime_ps": 7.6, "percent_of_heat_capacity_that_carries_half_the_heat": 0.79}, "frequency_below_which_heat_is_carried_cm-1": {"50%": 89, "90%": 242}, "percent_of_heat_by_frequency_cm-1": {"0 to 50": 14, "50 to 100": 44, "100 to 150": 18, "150 to 200": 8, "200 to 250": 7, "250 to 300": 3, "300 to 350": 2, "over 350": 4}, "percent_of_heat_by_branch": {"1": 20, "2": 24, "3": 24, "4": 4, "5": 3, "6": 2, "7 to 60": 23}, "modes_that_carry_the_most_heat": [{"branch": 3, "at": "q = (0, 1/9, 0)", "equivalent_wavevectors": 2, "frequency_cm-1": 59, "speed_km_per_s": 7.8, "lifetime_ps": 41, "percent_of_heat": 5.8}, {"branch": 3, "at": "q = (1/5, 1/9, 0)", "equivalent_wavevectors": 4, "frequency_cm-1": 89, "speed_km_per_s": 7.4, "lifetime_ps": 13, "percent_of_heat": 3.6}, {"branch": 1, "at": "q = (1/5, 0, 0)", "equivalent_wavevectors": 2, "frequency_cm-1": 38, "speed_km_per_s": 4.1, "lifetime_ps": 55, "percent_of_heat": 3.0}, {"branch": 2, "at": "q = (0, 0, 1/7)", "equivalent_wavevectors": 2, "frequency_cm-1": 39, "speed_km_per_s": 4.0, "lifetime_ps": 50, "percent_of_heat": 2.7}, {"branch": 3, "at": "q = (1/5, 0, 1/7)", "equivalent_wavevectors": 4, "frequency_cm-1": 97, "speed_km_per_s": 6.7, "lifetime_ps": 11, "percent_of_heat": 2.6}, {"branch": 3, "at": "q = (1/5, 0, 0)", "equivalent_wavevectors": 2, "frequency_cm-1": 63, "speed_km_per_s": 6.8, "lifetime_ps": 17, "percent_of_heat": 2.5}, {"branch": 2, "at": "q = (0, 1/9, 1/7)", "equivalent_wavevectors": 4, "frequency_cm-1": 54, "speed_km_per_s": 4.4, "lifetime_ps": 25, "percent_of_heat": 2.5}, {"branch": 2, "at": "q = (1/5, 1/9, 1/7)", "equivalent_wavevectors": 8, "frequency_cm-1": 65, "speed_km_per_s": 4.1, "lifetime_ps": 16, "percent_of_heat": 2.5}], "heat_capacity_weighted_anharmonic_linewidth_percent_of_frequency": 2.1, "cubic_forces_at_classical_thermal_displacements_percent_of_harmonic": 13, "four_phonon_percent_of_heat_carrying_phonons_scattering": 4, "tunnelling_percent_of_conductivity": 7}, "measured": ["Measured on Ga2O3 (β, C2/m): thermal conductivity 21 W/(m K).", "Measured on Ga2O3 (β, C2/m): thermal conductivity 0.2 W/(cm K), or 20 W/(m K).", "Measured on Ga2O3 (β, C2/m): thermal conductivity 0.2 W/(cm K)."], "structure": {"cell": {"a": 7.351, "b": 4.996, "c": 5.11}, "sites": [["Ga", "8d", 0.1138, 0.2473, 0.0286], ["O", "4c", 0, 0.9525, 0.25], ["O", "8d", 0.1538, 0.3925, 0.3971]], "relaxed_in": "r²SCAN", "starting_structure": "a calculated one from the Materials Cloud three-dimensional crystals database, as copied in the data set Massive Atomic Diversity"}, "ground_state": {"method": "r²SCAN", "program": "dft", "energy_above_hull_meV_per_atom": 77, "magnetic_order": "none"}, "notes_on_the_results": {"notes": ["The conductivity would be 4% higher without four-phonon scattering, and unchanged in the relaxation-time approximation.", "Our own correction for the longest sound waves, which phono3py's mesh samples poorly, gives 15% of the conductivity.", "Tunnelling isn't calculated again for the mean values without four-phonon scattering, with one isotope of each element and in grains, but is held at 0.71 W/(m K).", "By the fitted force constants, the lowest optical mode at Γ is 139 cm⁻¹, moving the atoms mostly along b, with 90% of its kinetic energy on Ga and 10% on O; and the lowest mode of the waves that double the cell, at q = (1/2, 0, 0), is 90 cm⁻¹, moving the atoms mostly along c, with 79% of its kinetic energy on Ga and 21% on O (12% on O2).", "A separate calculation of its harmonic spectrum, by frozen waves, found no imaginary mode at its own wavevectors.", "The remaining notes are on the crystal's structure and ground state.", "The crystal lies 77 meV per atom above another structure of this formula, a measured one (COD 2004987) in space group C2/m."]}, "run_times": {"this_property": ["Drawing of randomly displaced supercells: 3 s on 4 vCPUs (AMD EPYC).", "r²SCAN single point, 22 runs: from 13 s (60 atoms, 2×2×2 k-mesh) to 80 s (80 atoms, 4 k-points) on 4 vCPUs, summing to 10 min.", "r²SCAN single point, 51 runs: from 7 s (100 atoms, 4 k-points) to 24 s (100 atoms, 2×2×2 k-mesh) on 16 vCPUs, summing to 12 min.", "r²SCAN single point (100 atoms, 6 k-points): 3 s on one H100 GPU.", "r²SCAN DFPT permittivity and Born charges with their ground state (20 atoms, 75 k-points, further k-points of its own for the field's response): 19 s on 16 vCPUs (AMD EPYC).", "phono3py and FourPhonon, phonon Boltzmann transport with three-phonon scattering and randomly sampled four-phonon processes, after a fit of force constants to given forces (20 atoms, 315 three-phonon q-points): 5.3 min on 16 vCPUs (AMD EPYC).", "Together these used 5.4 vCPU-hours and 3 s of an H100."]}}